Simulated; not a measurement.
{"formula": "Nd3Cu4Ge4", "space_group": "Immm", "property": "surface energy and work function", "of": {"face": "(0 0 1)", "terminations": ["half a plane of Nd, with 2 Cu at 0.45 Å beneath it as cut", "half a plane of Nd, with NdGe2 at 1.91 Å beneath it as cut"]}, "method": {"name": "r²SCAN on a slab", "program": "our DFT code", "known_error": "In our r²SCAN tests, work functions were 0.2 eV too low on average and up to 0.7 (37 faces of 16 crystals), and five elements' mean surface energies within 21% of measurement; compounds' are untested."}, "notes": ["The surface stress is rough: in our test on one face of a metal, it went from 0.8 to 1.9 N/m with the mesh and the thickness.", "The cut leaves half of one plane on each side, and a face that ends in a whole plane can have very different values.", "The cut breaks 24.2 Nd–Cu (3.06 to 3.43 Å), 13.8 Nd–Ge (3.04 to 3.14 Å), 6.9 Cu–Ge (2.51 Å) and 5.2 Nd–Nd (3.82 to 3.86 Å) bonds per nm², for the two new faces together.", "The slab's two sides differ, so its energy and stress are their means, and any pair of numbers is in the order of the terminations.", "The slab is bare and stoichiometric. A learned potential (PET-OMat) chose its cut and starting positions, from which r²SCAN relaxed it, with its middle held. A reconstruction may have been missed, and no other thickness was tried.", "The remaining notes are on the crystal's structure and ground state.", "Nd is calculated as trivalent, with its 4f electrons held in the core, so their moment and levels are left out. Its PAW file is pslibrary's, regenerated with an added f projector that was set by agreement with VASP."], "values": {"mean_surface_energy_J_per_m2": 1.38, "work_function_eV": [3.2, 2.29], "mean_tensile_surface_stress_averaged_over_directions_N_per_m": 0.9, "outer_atoms_move_out_from_slab_middle_A": [{"Nd": -0.14}, {"Nd": -0.24}]}, "structure": {"cell": {"a": 4.31, "b": 6.71, "c": 14.272}, "sites": [["Nd", "2a", 0, 0, 0], ["Nd", "4j", 0.5, 0, 0.3662], ["Cu", "8l", 0, 0.3158, 0.3348], ["Ge", "4h", 0, 0.1873, 0.5], ["Ge", "4i", 0, 0, 0.2159]], "relaxed_in": "r²SCAN", "starting_structure": "a calculated one from the Materials Project", "slab": {"atoms": 44, "thickness_A": 14.3, "surface_cell": {"a": 7.98, "b": 7.98, "gamma": 65.4}}}, "ground_state": {"method": "r²SCAN", "program": "our DFT code", "energy_above_hull_meV_per_atom": 15, "magnetic_order_without_4f_moments": "none"}, "notes_on_the_results": {"notes": ["Another cut of this face gives 1.42 J/m², as the mean of its two sides."]}, "run_times": {"this_property": ["The learned potential PET-OMat, first guess at the structure, which DFT may not use (11 atoms): 11 s on 4 vCPUs (AMD EPYC).", "The learned potential PET-OMat, screening and relaxations of candidate slabs, 4 runs (at most 112 atoms): from 45 s (1 face) to 4.3 min (13 faces) on 16 vCPUs, summing to 6.9 min.", "Our DFT code, r²SCAN relaxation in a fixed cell, 3 runs (cell with vacuum): from 35 s (22 atoms, 45 k-points, 6 steps) to 2.2 min (55 atoms, 18 k-points, 5 steps) on 16 vCPUs, summing to 3.6 min.", "Our DFT code, r²SCAN relaxation in a fixed cell (22 atoms, 54 k-points, cell with vacuum, 4 steps): 5 s on one H100 GPU.", "Our DFT code, r²SCAN single point, 4 runs: from 98 s (11 atoms, 1,170 k-points) to 4.6 min (22 atoms, 117 k-points, cell with vacuum) on 4 vCPUs, summing to 14 min.", "Our DFT code, r²SCAN single point, 4 runs: from 51 s (44 atoms, 49 k-points, cell with vacuum) to 2.9 min (55 atoms, 36 k-points, cell with vacuum) on 16 vCPUs, summing to 7.0 min.", "Together these used 5.6 vCPU-hours and 5 s of an H100.", "These runs were for 4 cuts of its faces together."]}}